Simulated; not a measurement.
{"formula": "La2(SeO3)3", "space_group": "Pnma", "property": "point defect", "of": {"defect": "C on O's site", "site": ["O", "8d", 0.0572, 0.6557, 0.7618]}, "method": {"name": "HSE06 supercell at one k-point, with the atoms held where r²SCAN left them after a search in PBEsol, and corrected for its size", "program": "VASP 6.6.1, with our DFT code for the band gap and the permittivities, and pydefect 0.10.1 for the correction"}, "notes": ["The remaining notes are on the crystal's structure and ground state.", "The gap in r²SCAN is typically 20 to 30% too narrow, by our tests."], "caution": "Some of these results are doubtful; see the notes after them.", "structure": {"cell": {"a": 8.476, "b": 14.327, "c": 7.1}, "sites": [["La", "8d", 0.1987, 0.0639, 0.1813], ["Se", "4c", 0.4572, 0.25, 0.408], ["Se", "8d", 0.0478, 0.1245, 0.68], ["O", "4c", 0.1565, 0.25, 0.0682], ["O", "8d", 0.0572, 0.6557, 0.7618], ["O", "8d", 0.0745, 0.0403, 0.8508], ["O", "8d", 0.1149, 0.575, 0.413], ["O", "8d", 0.2004, 0.0974, 0.534]], "relaxed_in": "r²SCAN", "starting_structure": "a measured one from the Crystallography Open Database"}, "values": {"host_band_gap_eV": 5.05, "stable_charges": null, "transition_levels": [{"charges": "+4/+2", "above_valence_band_eV": 1.31, "below_conduction_band_eV": 3.74}, {"charges": "+2/+1", "above_valence_band_eV": 1.7, "below_conduction_band_eV": 3.35}, {"charges": "+1/0", "above_valence_band_eV": 2.24, "below_conduction_band_eV": 2.81}, {"charges": "0/-2", "above_valence_band_eV": null, "below_conduction_band_eV": null}]}, "ground_state": {"method": "r²SCAN", "program": "our DFT code", "energy_above_hull_meV_per_atom": 0, "magnetic_order": "none"}, "notes_on_the_results": {"notes": ["Charges from +4 to −2 were calculated, in a supercell of 112 atoms whose images lie 11.1 Å apart. There, at one mean-value k-point, away from Γ, VASP relaxed 25 defect structures with PBEsol, and then, with r²SCAN, the best at each charge that the defect held. A relaxation stops, often at its first step in the second functional, once it is predicted to gain under 4 meV more in the first or 8 meV in the second, and that gain is counted. One that runs out of steps may have up to 50 meV left. The size correction (after Kumagai and Oba) uses a static permittivity of 11.0 to 12.3 by axis. Of three sites it is on the one that is lowest at a charge of −2, by 1.21 and 1.23 eV in PBEsol. Its other charges were started only there, and on another site its levels may differ. Of the five sites that O has, only three were calculated.", "VASP then ran HSE06 on seven of the defect's structures and on the perfect cell, with the atoms held. Those are the states that were stable in r²SCAN or might become so, and the hybrid hasn't tested any other charge. The valence-band top is the perfect cell's highest level, moved by r²SCAN's step from its k-point to the true top, and the gap of 5.1 eV is HSE06's by our DFT code.", "The study in r²SCAN has these doubts. At a charge of −2, but for the move of the conduction-band bottom to HSE06's, electrons are bound hardly more deeply than in the perfect crystal, if at all, and may lie on the host. So that charge isn't counted. Whether a charge more negative than 0 is stable isn't known, since that turns on an energy that this method can't give. The hybrid ran only on its structures, so a level beside a charge of −2 isn't settled here either.", "As the Fermi level rises through the gap, the defect's charge seems to go from +4 to +2, then +1, then 0, then −2. (+4/+2) lies 1.31 eV above the valence-band top and 3.74 eV below the conduction-band bottom. It takes more than one electron at once (negative U), and there the charge +3 lies 0.39 eV higher. (+2/+1) lies 1.70 eV above the valence-band top and 3.35 eV below the conduction-band bottom. (+1/0) lies 2.24 eV above the valence-band top and 2.81 eV below the conduction-band bottom. (0/−2) isn't settled, and came out 3.62 eV above the valence-band top and 1.44 eV below the conduction-band bottom. It takes more than one electron at once (negative U), and there the charge −1 lies 0.46 eV higher.", "Counting from the valence-band top, the study from r²SCAN's energies, in the same gap, has (+4/+2) at 1.26 eV; (+2/+1) at 1.54 eV; (+1/0) at 2.20 eV; (0/−2) at 3.50 eV. Not all of that study's levels are settled.", "At a charge of −2, it has 2 O at 1.26 Å, where O had 1 Se at 1.71 Å and 2 La at 2.52 to 2.57 Å (of which 2 La are now 2.94 to 3.66 Å away and 1 Se is now 1.92 Å away), and lies 0.8 Å off the site, and one O atom has moved 2.5 Å towards the defect's site. At a charge of 0, it has 2 O at 1.27 Å, where O had 1 Se at 1.71 Å and 2 La at 2.52 to 2.57 Å (of which 2 La are now 2.92 to 3.44 Å away and 1 Se is now 1.91 Å away), and lies 0.9 Å off the site, and one O atom has moved 2.6 Å towards the defect's site. At a charge of +1, with one unpaired electron and 77% of the atoms' spin on one Se and one O, it has 2 O at 1.26 to 1.29 Å, where O had 1 Se at 1.71 Å and 2 La at 2.52 to 2.57 Å (of which 2 La are now 2.92 to 3.45 Å away and 1 Se is now 1.91 Å away), and lies 0.9 Å off the site, and one O atom has moved 2.5 Å towards the defect's site. At a charge of +2, it has 2 O at 1.26 to 1.28 Å, where O had 1 Se at 1.71 Å and 2 La at 2.52 to 2.57 Å (of which 2 La are now 2.91 to 3.42 Å away and 1 Se is now 1.92 Å away), and lies 0.8 Å off the site, and one O atom has moved 2.4 Å towards the defect's site. At a charge of +4, it has 2 O at 1.24 to 1.27 Å, where O had 1 Se at 1.71 Å and 2 La at 2.52 to 2.57 Å (of which 2 La are now 2.84 to 3.58 Å away and 1 Se is now 2.00 Å away), and lies 1.1 Å off the site, and 2 O atoms have moved 1.8 to 2.0 Å off their sites.", "At a charge of +4, HSE06 leaves a force of 1.2 eV/Å, net of any in the perfect cell, on an atom, so that state might gain up to some tenths of an eV by relaxing.", "Much of the conduction-band bottom lies on La, whose 4f levels r²SCAN misplaces, so the defect's levels are less sure than usual.", "No charge more positive than +4 was calculated, though it may reach one, so a level may be missing. Only the nearest neighbours are listed, so longer bonds may be left out.", "HSE06 often makes so wide a gap too narrow, by a few tenths of an eV or, in the widest, by over 2 eV, so levels may lie further from one edge or both than is given, and one just inside the true gap may be missed.", "The remaining notes are on the crystal's structure and ground state.", "Learned potentials relaxed some other structures of this formula and put them higher, and DFT didn't calculate them, so one may still be lower."], "on_the_method": {"known_error": "Only two deep acceptors' levels were checked, which were 0.06 and 0.13 eV deeper than measured."}}, "run_times": {"this_property": ["Our DFT code, r²SCAN single point (56 atoms, 12 k-points): 23 s on 4 vCPUs (AMD EPYC).", "Our DFT code, HSE06 single point with band energies (56 atoms, 8 k-points, bands at 1 k-point): 6.2 min on 32 vCPUs (AMD EPYC).", "Our DFT code, r²SCAN single point with band energies (56 atoms, 24 k-points, bands at 4 k-points): 18 s on 16 vCPUs (AMD EPYC).", "Our DFT code, r²SCAN DFPT Γ-point phonons, permittivity and Born charges with their ground state (56 atoms, 12 k-points, further k-points of its own for the field's response): 3.9 min on 16 vCPUs (AMD EPYC).", "pydefect, finite-size charge corrections, 36 runs: 2 to 4 s each on 4 vCPUs, summing to 80 s.", "Its runs, timed or not, include those on the perfect crystal, and the semilocal search for the defect's structures."]}}